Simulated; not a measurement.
{"formula": "PuAm4O10", "space_group": "I4/mmm", "property": "band gap", "method": {"name": "HSE06, without phonons or spin–orbit coupling", "program": "our DFT code", "known_error": "In our tests on four magnetic dioxides of actinides, HSE06 missed the measured gap by 0.3 eV on average."}, "notes": ["The least direct gap is taken within one spin.", "With americium this gap may depend on the code: in our one test, of its diiodide, VASP's was 0.4 eV narrower than our DFT code's.", "HSE06's band edges were sought on its k-mesh, at points where the ground state's bands lie at or near their edges, and where its own levels pointed to a narrower gap. So a place that symmetry doesn't fix is usually taken from those bands, and is only rough.", "HSE06 with spin–orbit coupling isn't set up here for magnets.", "Spin–orbit coupling, which is left out, splits a partly filled f shell, and may change this gap markedly.", "Coordinates of k are in the reciprocal axes of the conventional cell.", "The remaining notes are on the crystal's structure and ground state.", "Nearly all the compounds of Am from which the hull is built are copies of like elements' compounds, so a missing competing phase is likelier than usual.", "A partly filled 5f shell has several states in r²SCAN, and a calculation can end in one that is up to 0.1 eV per atom above the lowest, with another gap and another ranking of the magnetic orders. In our tests against measurement, r²SCAN bound trivalent americium too weakly, by about 0.8 eV for each Am atom, and tetravalent by 0.4. So it can make americium divalent where it really isn't.", "The ground state's moments on plutonium and americium are the spins alone, without the orbital moments that spin–orbit coupling brings. The real moments on plutonium and americium, and their order, may be quite different, or they may vanish.", "r²SCAN can give a metal moments that are too large, or that the real one lacks, and can choose the wrong order."], "structure": {"cell": {"a": 3.804, "c": 26.937}, "sites": [["Pu", "2a", 0, 0, 0], ["Am", "4e", 0, 0, 0.2001], ["Am", "4e", 0, 0, 0.3997], ["O", "4d", 0, 0.5, 0.25], ["O", "8g", 0, 0.5, 0.0487], ["O", "8g", 0, 0.5, 0.1501]], "relaxed_in": "r²SCAN", "starting_structure": "a guess, made by putting other elements into another crystal's structure, with its cell estimated from like compounds, by learned potentials and a fit to DFT's volumes"}, "values": {"band_gap_eV": 0.6, "gap_type": "indirect", "valence_top_at": "Γ", "conduction_bottom_at": "near k = (0.44, 0.44, 0)", "least_direct_gap_eV": 1.08, "least_direct_gap_at": "Γ", "band_gap_with_spin_orbit_eV": null}, "ground_state": {"method": "r²SCAN", "program": "our DFT code", "energy_above_hull_meV_per_atom": 1, "band_gap_eV": 0.0, "band_gap_with_spin_orbit_eV": 0.0, "magnetic_order": "ferromagnetic"}, "notes_on_the_results": {"notes": ["Both edges belong to the majority spin.", "The structure was relaxed as a metal's, since r²SCAN leaves it no gap.", "The remaining notes are on the crystal's structure and ground state.", "r²SCAN puts the filled 5f levels of plutonium and americium too high and the empty ones too low, which can close a gap, and then makes its magnetic order unreliable. Such salts are usually insulators, so the real crystal may well have a gap.", "Spin–orbit coupling takes the ground state's density of states at the Fermi level from 0.62 to 0.76 per eV per atom."]}, "run_times": {"this_property": ["Our DFT code, HSE06 single point with band energies, 2 runs (15 atoms, 81 k-points, bands at 10 k-points, spin-polarised): 25 to 32 min each on 16 vCPUs (Intel Xeon).", "Our DFT code, PBEsol+U single point, 2 runs (15 atoms, 15 k-points, spin-polarised): 17 to 34 s each on 4 vCPUs (Intel Xeon).", "Our DFT code, PBEsol+U search for the lowest filling of the orbitals (15 atoms, 15 k-points, spin-polarised, light settings): 3.3 min on 4 vCPUs (Intel Xeon).", "Together these used 15 vCPU-hours."]}}